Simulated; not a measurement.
{"formula": "MgIr3Si7", "space_group": "R-3c", "property": "relaxed structure and formation energy", "method": {"name": "r²SCAN", "program": "dft", "known_error": "On alloys and other crystals with few anions or none in our tests, it missed measured formation enthalpies by 0.05 eV per atom and volumes by 1.5% on average. Its competing phases and elements may have used one too. Put on one zero, their energies agreed within 0.13 meV per atom in nine of ten, but about one magnetic run in fifty ended in another state."}, "notes": ["A learned potential took the relaxation's first steps, and DFT finished it. No distortion of lower symmetry was looked for, except any that an order of spins or orbitals brings, so the crystal may be unstable against one.", "The values with spin–orbit coupling rest on a further run, with no atom moved. All the others leave it out.", "The hull is built from a list of measured and predicted phases of these elements, in the same method. Most of those were relaxed by a learned potential and then loosely by DFT, which in a few left the potential's cell as it was.", "In our tests the cohesive energies of 22 transition metals missed by 0.4 eV per atom on average, and a compound carries its elements' errors in proportion.", "The states at the Fermi level are averaged over about 0.1 eV.", "A label such as Si1 counts that element's sites, in the structure's order.", "The formation energy is relative to hcp Mg, fcc Ir and diamond Si.", "Our list of phases has no other structure of this formula, so none was compared."], "values": {"formation_energy_eV_per_atom": -0.528, "energy_above_hull_meV_per_atom": 1, "cohesive_energy_eV_per_atom": 5.6, "band_gap_eV": 0.0, "states_at_fermi_level_per_eV_per_atom": 0.26, "unenhanced_sommerfeld_coefficient_mJ_per_K2_per_mol_of_atoms": 0.62, "density_g_per_cm3": 8.14, "volume_Å3_per_atom": 14.79, "magnetic_order": "none", "formation_energy_with_spin_orbit_eV_per_atom": -0.521, "band_gap_with_spin_orbit_eV": 0.0, "states_at_fermi_level_with_spin_orbit_per_eV_per_atom": 0.28, "dimensions_of_bonding": 3, "is_polar": false, "nearest_neighbours_Å": {"Ir–Si": 2.42, "Mg–Ir": 3.04}, "neighbours": {"Mg": "6 Ir at 3.04 Å and 12 Si (6 at 3.10 and 6 at 3.16 Å)", "Ir": "7 Si (2 at 2.42, 3 at 2.44 and 2 at 2.50 Å) and 2 Mg at 3.04 Å", "Si1": "3 Ir at 2.44 Å and 6 Si at 2.68 Å", "Si2": "3 Ir (1 at 2.42, 1 at 2.44 and 1 at 2.50 Å), 5 Si at 2.55 to 2.75 Å and 2 Mg at 3.10 and 3.16 Å"}, "lowest_mixture_of_other_formulas": [{"formula": "Ir3Si5", "space_group": "P2_1/c", "share_of_atoms": 0.485, "formation_energy_eV_per_atom": -0.666, "structure_is_from": "the Materials Project"}, {"formula": "MgIrSi", "space_group": "Pnma", "share_of_atoms": 0.273, "formation_energy_eV_per_atom": -0.757, "structure_is_from": "OQMD"}, {"formula": "Si", "share_of_atoms": 0.242}], "energy_above_that_mixture_meV_per_atom": 1}, "measured": ["Measured at 294 K: a = 7.523 Å and c = 19.959 Å (Lorenz and Jung, Acta Crystallographica E, 2006; COD 2210014). The relaxed volume is 0.2% smaller. In the measured cell, the relaxed fractional coordinates put every atom within 0.02 Å of its measured place.", "Measured: volume 14.82 Å³/atom (294 K, diffraction)."], "structure": {"cell": {"a": 7.533, "c": 19.867}, "sites": [["Mg", "6b", 0, 0, 0], ["Ir", "18e", 0.3242, 0, 0.25], ["Si", "6a", 0, 0, 0.25], ["Si", "36f", 0.0121, 0.2009, 0.1373]], "relaxed_in": "r²SCAN", "before_relaxation": {"source": "a measured one from the Crystallography Open Database", "space_group": "R-3c", "cell": {"a": 7.523, "c": 19.959}, "sites": [["Mg", "6b", 0, 0, 0], ["Ir", "18e", 0.3238, 0, 0.25], ["Si", "6a", 0, 0, 0.25], ["Si", "36f", 0.013, 0.2039, 0.1372]]}}, "notes_on_the_results": {"notes": ["The relaxed crystal is itself among the listed phases, one from the Materials Project, and the Materials Project or the COD lists a sample in its space group.", "No moments survive from a start with parallel spins."]}, "run_times": {"relaxation_and_ground_state": ["r²SCAN single point, 2 runs (22 atoms): 7 s (3×3×3 k-mesh, spin-polarised) and 11 s (100 k-points, light settings) on 4 vCPUs (AMD EPYC).", "r²SCAN single point, 2 runs (22 atoms): 8 s (100 k-points, spin-polarised, light settings) and 11 s (320 k-points) on 16 vCPUs (AMD EPYC).", "r²SCAN relaxation (22 atoms, 5×5×5 k-mesh, 5 steps): 12 s on 16 vCPUs (AMD EPYC).", "r²SCAN single point with band energies (22 atoms, 162 k-points, bands at 101 k-points): 13 s on 16 vCPUs (AMD EPYC).", "r²SCAN single point with density of states (22 atoms, 4×4×4 k-mesh, 8×8×8 k-mesh for the density of states): 9 s on 16 vCPUs (AMD EPYC).", "r²SCAN+SOC single point with density of states (22 atoms, 4×4×4 k-mesh, 8×8×8 k-mesh for the density of states): 38 s on 16 vCPUs (AMD EPYC).", "Together these used 25 vCPU-minutes."]}}